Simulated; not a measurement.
{"formula": "La6AgAu3", "space_group": "P2_1/m", "property": "relaxed structure and formation energy", "method": {"name": "r²SCAN", "program": "our DFT code", "known_error": "On alloys and other crystals with few anions or none in our tests, it missed measured formation enthalpies by 0.05 eV per atom and volumes by 1.5% on average. Its competing phases and elements may have used any of our builds. Put on one zero, their energies agreed within 0.13 meV per atom in nine of ten, but about one magnetic run in fifty ended in another state."}, "notes": ["DFT took every step of the relaxation. No distortion of lower symmetry was looked for, except any that an order of spins or orbitals brings, so the crystal may be unstable against one.", "The values with spin–orbit coupling rest on a further run, with no atom moved. All the others leave it out. In our tests on six compounds, our DFT code and VASP differed by 0.01 eV per atom on average in the coupling's effect on the formation energy.", "The hull is built from a list of measured and predicted phases of these elements, in the same method. Most of those were relaxed by a learned potential and then loosely by DFT, which in a few left the potential's cell as it was.", "In our tests the cohesive energies of 22 transition metals missed by 0.4 eV per atom on average, and a compound carries its elements' errors in proportion.", "The states at the Fermi level are averaged over about 0.1 eV.", "A label such as La1 counts that element's sites, in the structure's order.", "The formation energy is relative to double hcp La, fcc Ag and fcc Au.", "Our list of phases has no other structure of this formula, so none was compared."], "caution": "Some of these results are doubtful; see the notes after them.", "values": {"formation_energy_eV_per_atom": -0.575, "energy_above_hull_meV_per_atom": 38, "cohesive_energy_eV_per_atom": 4.25, "band_gap_eV": 0.0, "states_at_fermi_level_per_eV_per_atom": 0.83, "unenhanced_sommerfeld_coefficient_mJ_per_K2_per_mol_of_atoms": 1.97, "density_g_per_cm3": 8.59, "volume_Å3_per_atom": 29.6, "magnetic_order": "none", "formation_energy_with_spin_orbit_eV_per_atom": -0.594, "band_gap_with_spin_orbit_eV": 0.0, "states_at_fermi_level_with_spin_orbit_per_eV_per_atom": 0.83, "dimensions_of_bonding": 3, "is_polar": false, "nearest_neighbours_Å": {"La–Au": 2.93, "La–Ag": 3.11}, "neighbours": {"La1": "6 Au (4 at 3.14 to 3.28 and 2 at 3.99 Å) and 9 La at 3.66 to 4.18 Å", "La2": "4 Au (1 at 3.03, 1 at 3.06 and 2 at 3.16 Å), 1 Ag at 3.11 Å and 7 La at 3.47 to 3.98 Å", "La3": "3 Au (1 at 3.21 and 2 at 3.29 Å), 3 Ag (2 at 3.23 and 1 at 3.31 Å) and 7 La at 3.90 to 4.10 Å", "La4": "4 Au (1 at 2.93, 2 at 3.09 and 1 at 3.80 Å), 1 Ag at 3.19 Å and 7 La (3 at 3.30 to 3.51 and 4 at 3.99 to 4.01 Å)", "La5": "3 Au (2 at 3.22 and 1 at 3.29 Å), 8 La (5 at 3.30 to 3.51 and 3 at 4.09 to 4.18 Å) and 2 Ag at 3.90 Å [1 more Au at 4.13 Å]", "La6": "4 Au (1 at 3.07, 1 at 3.09 and 2 at 3.32 Å), 2 Ag at 3.41 Å and 7 La at 3.79 to 4.18 Å", "Ag": "9 La (7 at 3.11 to 3.41 and 2 at 3.90 Å) and 1 Au at 3.78 Å", "Au1": "7 La at 3.07 to 3.32 Å and 2 Au at 3.22 Å", "Au2": "10 La (7 at 3.06 to 3.29 and 3 at 3.80 to 3.99 Å)", "Au3": "7 La at 2.93 to 3.29 Å and 2 Au at 3.22 Å"}, "lowest_mixture_of_other_formulas": [{"formula": "La2Au", "space_group": "Pnma", "share_of_atoms": 0.6, "formation_energy_eV_per_atom": -0.632, "structure_is_from": "the Materials Project"}, {"formula": "La2AgAu", "space_group": "P2_1/m", "share_of_atoms": 0.4, "formation_energy_eV_per_atom": -0.585, "structure_is_from": "OQMD"}], "energy_above_that_mixture_meV_per_atom": 38}, "structure": {"cell": {"a": 9.503, "b": 5.162, "c": 12.543, "beta": 105.79}, "sites": [["La", "2e", 0.0428, 0.25, 0.1075], ["La", "2e", 0.1443, 0.25, 0.7323], ["La", "2e", 0.3825, 0.25, 0.3661], ["La", "2e", 0.6298, 0.25, 0.8791], ["La", "2e", 0.6267, 0.25, 0.1419], ["La", "2e", 0.8086, 0.25, 0.4854], ["Ag", "2e", 0.4131, 0.25, 0.6354], ["Au", "2e", 0.0418, 0.25, 0.3573], ["Au", "2e", 0.2891, 0.25, 0.9818], ["Au", "2e", 0.8264, 0.25, 0.7351]], "relaxed_in": "r²SCAN", "before_relaxation": {"source": "a calculated one from the Alexandria database", "space_group": "P2_1/m", "cell": {"a": 9.495, "b": 5.185, "c": 12.569, "beta": 106.22}, "sites": [["La", "2e", 0.042, 0.25, 0.1077], ["La", "2e", 0.1429, 0.25, 0.7306], ["La", "2e", 0.3841, 0.25, 0.3651], ["La", "2e", 0.6274, 0.25, 0.8812], ["La", "2e", 0.6277, 0.25, 0.1445], ["La", "2e", 0.8078, 0.25, 0.4849], ["Ag", "2e", 0.4133, 0.25, 0.6345], ["Au", "2e", 0.0442, 0.25, 0.3589], ["Au", "2e", 0.2867, 0.25, 0.9807], ["Au", "2e", 0.8231, 0.25, 0.7351]]}}, "notes_on_the_results": {"notes": ["Started from a learned potential's guess instead, DFT relaxes the crystal into another form, which isn't clearly lower.", "No lower state came from starting with parallel or opposed spins."]}, "run_times": {"relaxation_and_ground_state": ["The learned potential PET-MAD, first guess at the structure, which DFT may not use (20 atoms): 14 s on 4 vCPUs (AMD EPYC).", "Our DFT code, r²SCAN single point, 2 runs (20 atoms, 18 k-points, spin-polarised): 1.9 to 2.5 min each on 4 vCPUs (Intel Xeon).", "Our DFT code, r²SCAN single point, 32 runs (20 atoms): from 19 s (60 k-points, light settings) to 3.7 min (144 k-points, spin-polarised) on 16 vCPUs, summing to 42 min.", "Our DFT code, r²SCAN relaxation, 3 runs (20 atoms): from 34 s (30 k-points, 5 steps) to 6.8 min (70 k-points, spin-polarised, 11 steps) on 16 vCPUs (Intel Xeon), summing to 8.4 min.", "Our DFT code, r²SCAN single point with band energies (20 atoms, 80 k-points, bands at 136 k-points): 51 s on 16 vCPUs (Intel Xeon).", "Our DFT code, r²SCAN single point with density of states (20 atoms, 36 k-points, 288-point k-mesh for the density of states): 57 s on 16 vCPUs (Intel Xeon).", "Our DFT code, r²SCAN+SOC single point with density of states (20 atoms, 36 k-points, 288-point k-mesh for the density of states): 3.5 min on 16 vCPUs (Intel Xeon).", "Together these used 15 vCPU-hours."]}}